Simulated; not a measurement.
{"fragment": "Zr(N(CH3)2)3Cp", "formula": "ZrC11H23N3", "abbreviations": {"Cp": "cyclopentadienyl, C5H5"}, "face": "D0₂₃-ZrAl₃(110)", "about": "Part of a network of reactions for the thermal atomic layer deposition of ZrAl3 on itself. The slab was cut from the crystal at rev-vdW-DF2's lattice (a = 4.007, c = 17.296 Å), and is 8.6 Å thick, with its lowest 57% of atoms held and Al outermost. In rev-vdW-DF2 it had the lowest surface energy of 26 endings of 5 low-index faces that aren't polar, each in its smallest cell, at chemical potentials midway between those of the film's equilibria with its two neighbouring solids. In rev-vdW-DF2's tests of this slab with Cl, CO and an adatom, a finer k-mesh than the energies' moved an energy of adsorption by up to 0.03 eV (1.9%), a wider cell (where the site was the same) by 0.01 eV (0.7%), and more held layers by 0.05 eV (3.6%), where the percentages are of those energies' mean size. The film is taken to be this form of the crystal, though it may grow in another, or be amorphous.", "method": "Plane-wave PAW DFT. rev-vdW-DF2 made the structures and vibrations, from starts that learned potentials proposed, and r²SCAN+rVV10, optB88-vdW and RPBE are single points on those structures. optB88-vdW is close kin to rev-vdW-DF2, so their agreement shows little, and RPBE has no dispersion, so it binds large fragments too weakly. A star marks what is adsorbed. Each fragment is alone in its cell on a clean face, where a film that grows is crowded and rough. Energies are electronic, with no zero-point energy unless they say so. The slab is Al110Zr30, with its lowest 80 atoms held, in a cell of 2.45 nm² by 27.5 Å, with a dipole correction. Its k-mesh is 2×2 shifted for structures and 2×2 shifted for energies, which are extrapolated from a Gaussian smearing of 0.2 eV. Each energy had a search for lower electronic states. rev-vdW-DF2's also tested for a magnet, and the other methods have spin only where it found one. Free molecules and solids were relaxed in rev-vdW-DF2 too, in cells and meshes of their own, and each method has one cutoff for them and the slab. Atoms count as bonded within 1.22 times the sum of their covalent radii plus 0.1 Å, and hollows of different stacking aren't told apart. Wavenumbers are with the slab held still, so by the reduced mass the stretch of a bond to one of its atoms is too low, by up to about half where that atom is much the lighter.", "search": "The learned potential PET-MAD relaxed 112 starts, which were made by bringing the free molecule down onto the face, so a form that lies behind a barrier isn't among them. It then tried 96 changes to the lowest. Another learned potential relaxed 144 more starts. DFT relaxed 4 of the proposed structures. Its metal stayed off the slab. ", "known_errors": ["Against 9 binding energies of H, O and small molecules on Ru, Rh and Ir, derived from measurements, the mean absolute error was 0.33 eV (29% of the mean size) in rev-vdW-DF2, 0.49 (43%) in r²SCAN+rVV10, 0.33 (29%) in optB88-vdW and 0.29 (25%) in RPBE. In rev-vdW-DF2, all of them were too strong. RPBE's error is mostly that of NH₃ and two alkanes, which it binds too weakly or not at all. In rev-vdW-DF2, 7 differences between them of over 0.2 eV (0.61 on average) were 25% off, and 100% had the right sign. So rev-vdW-DF2 missed our pass mark (0.2 eV and 25%, with differences under 50% off and 85% right in sign). Trends between faces are barely tested. No measured case had a halogen, a precursor or a large ligand, or was on Mo or a compound.", "In all 26 whole reactions that were checked against tabulated enthalpies (of metal halides, carbonyls and RuO₄), all four methods put the way from the gaseous precursor to the film too far uphill, by a mean 1.6 to 1.9 eV a molecule (47% to 57% of the mean size). Their spread doesn't show this error, and how it's shared among the steps is unknown.", "A random 75 early fragments were searched again, about three times as hard and from another seed. In rev-vdW-DF2 that found a state over 0.1 eV lower (3% of a mean formation energy) in 6 of them, by at most 0.8 eV. The larger ones among them had had about 50 to 65 starts on PET-MAD, where later ones have 112."], "adsorption_energy_eV": {"reaction": "Zr(N(CH3)2)3Cp(g) → Zr(N(CH3)2)3(Cp)*", "rev-vdW-DF2": -1.64, "r²SCAN+rVV10": -1.84, "optB88-vdW": -1.74, "RPBE": 0.44, "range": "2.28 eV, 161% of their mean size (0.20 eV without RPBE)", "signs": "differ, but only by RPBE's"}, "formation_energy_eV": {"reaction": "Zr(solid) + 11 CH4(g) + 3 NH3(g) → Zr(N(CH3)2)3(Cp)* + 15 H2(g)", "rev-vdW-DF2": 7.5, "r²SCAN+rVV10": 8.59, "optB88-vdW": 7.07, "RPBE": 11.85, "range": "4.78 eV, 55% of their mean size (1.52 eV without RPBE)", "signs": "agree"}, "desorption": {"about": "Whole, by detailed balance with an ideal gas, assuming that every collision sticks with no barrier, on 15 sites a nm². It may react sooner. The adsorbate's atoms vibrate harmonically on a rigid slab, with imaginary modes and those under 50 cm⁻¹ raised to that, which understates the entropy of what is loosely bound.", "°C": [200, 300, 400], "rev-vdW-DF2_zero_point_change_on_adsorbing_eV": 0.09, "free_energy_of_adsorption_at_10_Pa_eV": {"rev-vdW-DF2": [0.13, 0.48, 0.83], "r²SCAN+rVV10": [-0.07, 0.28, 0.63], "optB88-vdW": [0.03, 0.38, 0.73]}, "log10_rate_constant_per_s": {"rev-vdW-DF2": [5.0, 7.8, 9.8], "r²SCAN+rVV10": [2.9, 6.1, 8.3], "optB88-vdW": [4.0, 7.0, 9.0], "range": [2.1, 1.7, 1.5]}, "unbound_at_this_structure_or_too_weakly_bound_for_a_rate_in": ["RPBE"]}, "in_rev-vdW-DF2": {"bonded": "Zr to 2 Al; N to 1 Al (×2)", "bonds_to_the_slab_Å": {"Zr1–Al(s)": [3.31, 3.31], "N15–Al(s)": [2.09], "N24–Al(s)": [2.1]}, "own_bonds_Å": {"Zr1–N6": 2.05, "C2–N6": 1.45, "N6–C7": 1.45, "Zr1–N15": 2.25, "C11–N15": 1.48, "N15–C16": 1.49, "Zr1–N24": 2.22, "C20–N24": 1.48, "N24–C25": 1.48, "Zr1–C29": 2.57, "Zr1–C31": 2.58, "C29–C31": 1.42, "Zr1–C33": 2.59, "C31–C33": 1.41, "Zr1–C35": 2.6, "C33–C35": 1.42, "Zr1–C37": 2.58, "C29–C37": 1.42, "C35–C37": 1.42}, "bader_charge_e": -0.47, "bader_charges_e": {"Zr1": 2.11, "C2": 0.32, "N6": -1.16, "C7": 0.34, "C11": 0.27, "N15": -1.34, "C16": 0.28, "C20": 0.28, "N24": -1.34, "C25": 0.27, "C29": -0.14, "C31": -0.13, "C33": -0.14, "C35": -0.15, "C37": -0.13}, "work_function_eV": {"clean": 4.21, "with_it": 3.29}, "largest_move_of_a_slab_atom_Å": 0.19, "wavenumbers_cm-1": "35 42 52 65 72 77 87 103 121 130 136 153 189 200 209 211 219 227 231 235 238 240 251 263 271 287 295 302 307 315 356 416 427 472 479 524 595 598 779 796 809 834 835 870 872 890 894 925 1005 1006 1012 1016 1030 1044 1052 1053 1059 1063 1079 1087 1094 1111 1113 1134 1136 1187 1190 1225 1252 1368 1370 1372 1374 1377 1385 1397 1401 1406 1408 1411 1418 1422 1426 1432 1434 1435 1436 1439 1443 1448 1451 2781 2820 2839 2845 2853 2877 2887 2888 2917 2923 2956 2958 2980 2994 2996 3002 3007 3021 3124 3135 3145 3154 3160", "poses_and_their_eV_above_it_on_the_structures_mesh": [["Zr to 2 Al; N to 1 Al (×2)", 0.0], ["Zr to 2 Al; N to 1 Al (×3)", 0.04], ["Zr to 3 Al; N to 1 Al (×3)", 0.04]], "structure_Å": "Zr1 0.00 0.00 3.04; C2 2.36 1.76 2.86; H3 2.76 2.50 2.12; H4 2.83 2.00 3.84; H5 2.72 0.77 2.53; N6 0.92 1.83 2.93; C7 0.48 3.14 3.37; H8 0.78 3.91 2.64; H9 -0.61 3.19 3.48; H10 0.95 3.41 4.34; C11 2.50 -1.88 2.60; H12 2.66 -1.80 3.69; H13 2.92 -2.87 2.30; H14 3.10 -1.11 2.10; N15 1.08 -1.79 2.23; C16 0.43 -3.09 2.54; H17 0.58 -3.38 3.59; H18 0.85 -3.89 1.90; H19 -0.65 -3.04 2.33; C20 -3.05 -0.88 2.55; H21 -2.64 -1.88 2.33; H22 -3.35 -0.83 3.61; H23 -3.95 -0.76 1.93; N24 -2.05 0.16 2.21; C25 -2.60 1.49 2.56; H26 -2.02 2.29 2.07; H27 -2.62 1.66 3.65; H28 -3.65 1.59 2.21; C29 0.86 0.03 5.46; H30 1.87 0.42 5.62; C31 -0.34 0.78 5.47; H32 -0.42 1.85 5.65; C33 -1.41 -0.10 5.21; H34 -2.46 0.17 5.20; C35 -0.88 -1.41 5.04; H36 -1.45 -2.31 4.84; C37 0.52 -1.32 5.20; H38 1.22 -2.15 5.17; Al(s) -1.63 0.00 0.17; Al(s) 0.79 -1.47 0.18"}, "run_times": ["a search for a fragment's poses with the learned potential PET-MAD (178 atoms): 3,676 s on 16 vCPUs (Intel Xeon).", "relaxations with a learned potential, and not DFT (178 atoms): 26 s on one shared H100.", "rev-vdW-DF2 relaxation of a slab, 5 runs (140 to 178 atoms): 65 to 2,584 s each on 16 vCPUs (AMD EPYC, Intel Xeon).", "rev-vdW-DF2 single point on a slab, with a search for lower electronic states, 4 runs (140 to 178 atoms): 54 to 974 s each on 16 vCPUs (AMD EPYC, Intel Xeon).", "r²SCAN+rVV10 single point on a slab, with a search for lower electronic states, 2 runs (140 to 178 atoms): 318 to 394 s each on 16 vCPUs (Intel Xeon).", "optB88-vdW single point on a slab, with a search for lower electronic states, 2 runs (140 to 178 atoms): 87 to 157 s each on 16 vCPUs (Intel Xeon).", "RPBE single point on a slab, with a search for lower electronic states, 2 runs (140 to 178 atoms): 33 to 51 s each on 16 vCPUs (AMD EPYC).", "rev-vdW-DF2 force constants of an adsorbate by finite differences in the DFT code, 7 runs (178 atoms): 1,046 to 4,063 s each on 16 vCPUs (AMD EPYC, Intel Xeon)."]}